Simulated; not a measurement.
{"formula": "Yb2CdS4", "space_group": "Fd-3m", "property": "the band gap in the modified Becke–Johnson potential, a semilocal stand-in for a hybrid", "method": {"name": "the mBJ potential, starting from the crystal as relaxed in r²SCAN", "program": "VASP 6.6.1", "in_general": "Tran and Blaha's potential (2009) is made for gaps. It is self-consistent on the ground state's structure and magnetic order, without spin–orbit coupling. In our tests against measured gaps, it erred by 0.2 eV without bias for 29 common s–p semiconductors, where r²SCAN was 0.55 too low. mBJ averaged 0.7 too low for wide-gap insulators, 0.4 for empty d shells and 1.3 for copper(I). Open d shells can be far off. VASP gives the potential and its levels, and our own scripts find the band edges.", "caveats": ["The ground state's runs didn't search the filling of the open d or f shell, so a state of lower energy, perhaps with a gap, may have been missed."]}, "values": {"band_gap_in_mBJ_in_eV": null, "excess_of_the_least_direct_gap_over_the_band_gap_in_mBJ_in_eV": null}, "structure": {"origin_choice": 2, "cell": {"a": 11.12}, "sites": [["Yb", "16c", 0, 0, 0], ["Cd", "8b", 0.375, 0.375, 0.375], ["S", "32e", 0.2424, 0.2424, 0.2424]], "relaxed_in": "r²SCAN", "starting_structure": "a calculated one from the Materials Project"}, "notes_on_the_results": {"notes": ["Band gap in mBJ, by VASP, on the structure and in the magnetic order that r²SCAN gave: not settled, since the electrons did not reach self-consistency. VASP's last run ended with a residual of 51.6 in the density, where under 0.02 is needed."]}, "run_times": {"this_calculation": ["VASP, mBJ ground state and band-edge search, including its r²SCAN start, with its SCF unconverged (14 atoms, 75 k-points, spin-polarised): 1.8 h on 16 vCPUs (AMD EPYC)."]}}